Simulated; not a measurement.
{"material": "amorphous Si₇₂H₂₃N₅ at 2.195 g/cm³", "nominal_atomic_percent": {"H": 23.0, "N": 5.0, "Si": 72.0}, "how_its_cells_were_made": "Learned potentials (NEPs) cooled 6 melts of about 121 atoms (starting temperature 2000 to 2300 K) at 4.3 to 73 K/ps, at the stated density. Of several coolings of each, the amorphous one of lowest energy was annealed by the learned potential PET-MAD. The amorphous ones were 6 from NEP89. VASP, in r²SCAN+rVV10 without spin, then relaxed each glass's atoms at 0 K. Springs hindered gas molecules from forming while it was hot. The density is an input. So fast a quench leaves far more dangling bonds than a real film has, and the composition may really crystallise or unmix.", "cells": 6, "density": {"method": "It's an input.", "g_per_cm3": 2.2}, "pressure": {"method": "The static pressure at that density, in r²SCAN+rVV10 by our DFT code.", "known_error": "It was within 1.5 GPa of VASP's in 19 films. It depends on the quench, and isn't a prediction of a deposited film's stress.", "gpa": 2.8}, "thermal_conductivity": {"method": "Calculated by the harmonic theory of Allen and Feldman, in r²SCAN+rVV10 without spin, by our plane-wave PAW DFT code. That relaxed each cell's atoms again at its volume, to 0.003 eV/Å, and found its force constants by perturbation theory, at 500 eV and the k-point (¼, ¼, ¼). They were interpolated to 4×4×4 wavevectors, with the long-ranged forces of the Born charges. Those forces are left out in cells 1, 2, 3 and 4, and the levels there are smeared by 0.05 eV. A mode's diffusivity sums its couplings to the others by the heat flux, and we gave that sum's delta function a Gaussian's standard deviation of 1.1 to 1.2 meV, which is four spacings of the lower half of the modes. The modes have Bose–Einstein statistics, and the structure is frozen at every temperature. Anharmonicity, the long free paths of sound waves, any electrons' heat and a film's interfaces are left out.", "known_error": "It failed its check, and can read far too low. For 17 films of silicon nitride, silicon and carbon at room temperature, it gave a median 0.7 of the measured value, and 0.4 to 1.0 for eight in ten. It told them apart no better than one constant does. Hydrogenated silicon came out at a third of the measured value, and a bulk diamond-like carbon at under a tenth. Three carbon films read 0.8 to 1.5 at room temperature, and 0.4 to 0.9 at 100 K.", "numerical_tests": "In tests on ten networks' cells, more k-points moved the value at 300 K by 1% or less, and the Born charges' forces by up to 3%. Twice the atoms raised silicon's by 11%. VASP's force constants, with our own sum, agreed within about 1% in one cell.", "cautions": ["Some of these results are doubtful; see the notes after them."], "at_300_k_w_per_m_k": 0.591, "its_standard_error_over_the_cells": 0.01, "by_cell_at_300_k_w_per_m_k": {"1": 0.574, "2": 0.581, "3": 0.565, "4": 0.565, "5": 0.626, "6": 0.633}, "thermal_diffusivity_at_300_k_mm2_per_s": 0.336, "by_temperature_w_per_m_k": {"100 K": 0.361, "150 K": 0.466, "200 K": 0.528, "250 K": 0.566, "300 K": 0.591, "400 K": 0.619, "500 K": 0.633, "600 K": 0.641}, "notes_on_the_results": {"cautions": ["In cells 3, 4, 5 and 6, halving or doubling the Gaussian changes the value at 100 K by 11 to 14%.", "Cell 3: Its response to a field was very uneven, or off by over 10% by the program's estimate, so it was run again without the field."]}}, "minimum_thermal_conductivity": {"method": "Cahill and Pohl's formula, for comparison, with the speeds of sound from Voigt's averages of VASP's r²SCAN+rVV10 elastic constants. For those a learned potential proposed how the ions follow a strain.", "known_error": "For 17 films, the value at 300 K was a median 0.75 of the measured one, and 0.55 to 1.5 for eight in ten. It told them apart no better than one constant does.", "longitudinal_and_transverse_speeds_km_per_s": [7.03, 4.04], "at_300_k_w_per_m_k": 1.1, "at_high_temperature_w_per_m_k": 1.3}, "thermodynamics": {"method": "Our harmonic sums over the same r²SCAN+rVV10 modes of our DFT code, at constant volume.", "known_error": "They weren't checked against measurements. They leave out anharmonicity, expansion, the glass transition and the configurational entropy.", "heat_capacity_j_per_g_k": {"100 K": 0.302, "150 K": 0.475, "200 K": 0.615, "250 K": 0.722, "300 K": 0.8, "400 K": 0.904, "500 K": 0.967, "600 K": 1.01}, "vibrational_entropy_at_300_k_j_per_k_and_mole_of_atoms": 16.5, "zero_point_energy_mev_per_atom": 98.4}, "vibrations": {"method": "Our sums over the same harmonic r²SCAN+rVV10 modes and Allen–Feldman diffusivities of our DFT code, with the cells pooled. A participation ratio is 1 where all atoms share a mode's energy equally.", "known_error": "They weren't checked against measurements. In four cells of various glasses, VASP's wavenumbers agreed within about 5 cm⁻¹ (root mean square). So small a cell describes the lowest band poorly, and overstates a localised mode's participation ratio.", "columns": ["per cent of the modes", "their mean diffusivity in mm²/s", "per cent of the conductivity at 300 K", "their mean participation ratio at Γ", "per cent of the infrared intensity at Γ, by the Born charges of cells 5 and 6"], "by_wavenumber_per_cm": {"0 to 200": [24.8, 0.61, 64.5, 0.43, 2.0], "200 to 400": [22.1, 0.318, 26.1, 0.35, 4.4], "400 to 600": [30.7, 0.097, 8.8, 0.24, 10.2], "600 to 800": [9.7, 0.032, 0.6, 0.05, 33.2], "800 to 1000": [4.5, 0.01, 0.1, 0.03, 22.6], "1000 to 1200": [0.5, 0.0, 0.0, 0.02, 1.6], "1400 to 1600": [0.1, 0.0, 0.0, 0.01, 0.0], "1600 to 1800": [0.1, 0.013, 0.0, 0.01, 7.9], "1800 to 2000": [0.2, 0.0, 0.0, 0.01, 0.0], "2000 to 2200": [5.8, 0.004, 0.0, 0.02, 14.0], "2200 to 2400": [1.3, 0.002, 0.0, 0.01, 3.2], "3400 to 3600": [0.1, 0.0, 0.0, 0.01, 0.1]}}, "run_times": ["r²SCAN+rVV10 relaxation, perturbation theory and Allen–Feldman sums in our DFT code, 4 runs (121 to 122 atoms): 1,622 to 1,903 s each on 16 vCPUs (AMD EPYC).", "r²SCAN+rVV10 relaxation, perturbation theory with a field and Allen–Feldman sums in our DFT code, 3 runs (121 to 122 atoms): 1,866 to 3,272 s each on 16 vCPUs (AMD EPYC)."]}